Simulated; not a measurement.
{"formula": "Pd2Zn", "space_group": "P-3m1", "property": "orbital make-up of the electronic states", "method": {"name": "r²SCAN, with Löwdin's projections of the states", "program": "our DFT code", "known_error": "In our tests on 61 crystals, our DFT code and VASP agreed within 0.05 eV on a centre and 1 point on a share nine times in ten, but another choice of orbitals often changes a share by 10 to 60% of itself, and typically moves a centre by 0.1 eV, or by 0.3 for an early metal's d and 0.7 for a metal's p."}, "notes": ["Our DFT code projects the states on free atoms' orbitals, made orthogonal by Löwdin's method, and our own script averages over energy, so counts and shares are approximate.", "A shell's centre is the mean energy of the middle 80% of its filled states, over all its element's atoms, and its marks are the means around their 10% and 90% points. Its count includes its share of the bonds, so a formally empty shell has one too.", "In our tests against measurement (in arXiv:1505.05245 and arXiv:2007.11150), r²SCAN put the d states of Zn and Cd 1.6 to 3.2 eV too high.", "Energies are from the Fermi level, and states are counted down to −12 eV, or −17 for Zn 3d. A shell may have gaps between its marks, so its centre is a mean and needn't be a level. Weight in a distant band can pull a mark far out, and the centre too.", "Densities of states are of both spins, and are converged to about 5%, except beside narrow peaks and in dips. Those at the Fermi level are averaged over about 0.1 eV, so beside a steep edge they take in its tail."], "caution": "Some of these results are doubtful; see the notes after them.", "values": {"filled_shells": {"Pd 4d": {"electrons_per_atom": 9.5, "centre_eV": -2.72, "lower_mark_eV": -4.8, "upper_mark_eV": -1.0}, "Zn 3d": {"electrons_per_atom": 10.0, "centre_eV": -7.13, "lower_mark_eV": -7.3, "upper_mark_eV": -6.4}}, "states_at_the_fermi_level_per_eV_per_atom": 0.25, "mean_states_per_eV_per_atom_in_ranges_from_the_fermi_level": {"−1.5 to 0 eV": 1.07, "−0.3 to 0 eV": 0.27, "0 to 0.3 eV": 0.27, "0 to 1.5 eV": 0.3}, "shares_at_the_fermi_level_percent": {"Pd 4d": 57, "Zn 3d": 1, "the rest": 42}, "states_at_the_fermi_level_per_eV_per_atom_of_its_element": {"Pd 4d": 0.22, "Zn 3d": 0.006}}, "structure": {"cell": {"a": 4.325, "c": 5.321}, "sites": [["Pd", "1a", 0, 0, 0], ["Pd", "1b", 0, 0, 0.5], ["Pd", "2d", "1/3", "2/3", 0.2035], ["Zn", "2d", "1/3", "2/3", 0.7009]], "relaxed_in": "r²SCAN", "starting_structure": "a calculated one from the Alexandria database"}, "ground_state": {"method": "r²SCAN", "program": "our DFT code", "energy_above_hull_meV_per_atom": 30, "magnetic_order": "none"}, "notes_on_the_results": {"notes": ["Within 1.5 eV of the Fermi level the density of states, per eV and atom and averaged over about 0.1 eV, is highest (2.31) at −1.05 eV. It stays above half of that from −2.68 to −0.78 eV, which reaches beyond those 1.5 eV. Within 1.5 eV of the Fermi level it is lowest (0.25) at the Fermi level.", "The rest of the states lies in shells that aren't named, such as most elements' outer s, or in no orbital, as between the atoms. At the Fermi level it is so large that the named shells are a poor description. Most metals' empty p shells aren't projected on, so their neighbours' counts and shares take in part of that weight.", "The remaining notes are on the crystal's structure and ground state.", "The crystal lies 30 meV per atom above another structure of this formula, one from the Materials Project in space group Pnma."]}, "run_times": {"this_property": ["Our DFT code, r²SCAN single point with density of states (6 atoms, 700 k-points, 4,212-point k-mesh for the density of states): 16 s on 16 vCPUs (Intel Xeon)."]}}